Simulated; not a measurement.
{"material": "amorphous Ta₀.₉Si₀.₁O₂.₄₅ on SiGe", "family": "amorphous insulators on silicon, germanium and other cubic channels", "design": {"channel": "SiGe", "host": "Ta", "guest": "Si", "share": 0.1, "nitrogen": 0}, "what": "one cell of amorphous Ta₀.₉Si₀.₁O₂.₄₅", "formula": "Ta26O71Si3", "method": "Quenched from the melt with the learned potential PET-MAD, which also gave the vibrations, and relaxed with its cell in r²SCAN (our DFT code). The gap with vibrations is from one snapshot, so its difference from the gap at rest is noisy. A gap is at Γ. It passes over one filled level for every 20 anions, and up to as many empty ones that are spread over fewer than ten atoms. The optical permittivity is from r²SCAN in VASP.", "check_against_measurements": {"summary": "This method failed its check, against internal photoemission from one group on 12 channels and photoemission from seven groups on silicon. Between channels, a change in the insulator's conduction edge over the channel's valence edge was 0.68 eV off (root mean square), where 0.5 was allowed and predicting no change gives 0.70. A change of insulator was 0.69 eV off for electrons, against 0.64, and 0.87 for holes, against 0.92. Without silica, both were about twice as far off as predicting no change. Against internal photoemission, the conduction edges of insulators other than silica lay 0.5 eV too low on silicon, on average, and 0.5 eV too high on germanium. Barriers for holes were 0.7 eV too high on average, and Al₂O₃'s and HfO₂'s on silicon 0.9 to 2.3 eV too high. Nine of the alloy channels weren't compared, SiGe among them. The channel's gap, which the barrier for electrons subtracts, is unchecked, as are the density, the permittivity and the bonds.", "properties": {}}, "caveats": ["By our own rule, a cell is partly crystallised if its cations' strongest Bragg peak is over half a perfect crystal's. Glassy ones have 0.15 to 0.4 of it, and some lie between.", "The hybrid's gaps of these glasses can miss those of real films by about 2 eV either way. Silica's is 9.9 eV against a measured 8.9 (Afanas'ev and Stesmans, 2000)."], "quench_ps": 14.7, "partly_crystallised": false, "density_g_cm3": 5.889, "optical_permittivity_zz": 3.378, "gap_ev": {"r2scan": 3.999, "hse06": 5.053, "dielectric_dependent_pbe0": 6.253, "dielectric_dependent_pbe0_with_vibrations": 6.063}, "cations": {"Si": {"anions_around": 4.0, "median_bond_angstrom": 1.624}, "Ta": {"anions_around": 5.231, "median_bond_angstrom": 1.93}}, "largest_force_left_ev_angstrom": 0.051, "structure_from_learned_potential": {"lattice_angstrom": [[11.838, 0.0, 0.0], [0.0, 11.838, 0.0], [0.0, 0.0, 11.838]], "sites_fractional": [["O", 0.4168, 0.0432, 0.1018], ["Ta", 0.3964, 0.4861, 0.0898], ["Ta", 0.428, 0.1826, 0.0093], ["O", 0.5471, 0.6306, 0.6535], ["Ta", 0.4436, 0.9062, 0.8107], ["O", 0.2578, 0.1634, 0.998], ["O", 0.3413, 0.6525, 0.4432], ["Ta", 0.4672, 0.7278, 0.3858], ["O", 0.0557, 0.1517, 0.9884], ["O", 0.4178, 0.0068, 0.6953], ["Ta", 0.8163, 0.4273, 0.9633], ["O", 0.7768, 0.6945, 0.639], ["O", 0.501, 0.8212, 0.501], ["O", 0.7347, 0.8282, 0.4655], ["O", 0.3018, 0.5394, 0.9698], ["Ta", 0.4979, 0.935, 0.1805], ["O", 0.1412, 0.3833, 0.1069], ["O", 0.9824, 0.439, 0.2874], ["Ta", 0.943, 0.6688, 0.5822], ["O", 0.3339, 0.2172, 0.6495], ["O", 0.5961, 0.8572, 0.7039], ["Ta", 0.8575, 0.9434, 0.4948], ["O", 0.3108, 0.9496, 0.8984], ["O", 0.7656, 0.0336, 0.9174], ["O", 0.4106, 0.7476, 0.8231], ["O", 0.2053, 0.3374, 0.8429], ["O", 0.5988, 0.2586, 0.3275], ["O", 0.9878, 0.3723, 0.9227], ["O", 0.1793, 0.1137, 0.7766], ["Ta", 0.2362, 0.5489, 0.5286], ["O", 0.3006, 0.514, 0.2051], ["O", 0.0932, 0.6278, 0.5426], ["O", 0.8982, 0.0177, 0.0977], ["O", 0.7836, 0.3464, 0.2334], ["O", 0.631, 0.0891, 0.7296], ["O", 0.4561, 0.1656, 0.8615], ["Ta", 0.1988, 0.2781, 0.6928], ["O", 0.9008, 0.9585, 0.3459], ["Ta", 0.7957, 0.4055, 0.6559], ["O", 0.3884, 0.3349, 0.0339], ["O", 0.3948, 0.4696, 0.5519], ["O", 0.0515, 0.2321, 0.6456], ["O", 0.7944, 0.5778, 0.9016], ["Ta", 0.623, 0.1183, 0.3972], ["Ta", 0.7491, 0.6914, 0.3426], ["O", 0.9902, 0.7241, 0.7447], ["O", 0.5081, 0.5971, 0.0558], ["Ta", 0.5055, 0.4704, 0.6567], ["Ta", 0.495, 0.1605, 0.6815], ["O", 0.9518, 0.8246, 0.5497], ["Ta", 0.1311, 0.4948, 0.2401], ["O", 0.5319, 0.0156, 0.3227], ["O", 0.5702, 0.2085, 0.0877], ["Ta", 0.6312, 0.3241, 0.1805], ["O", 0.0953, 0.6303, 0.2006], ["O", 0.762, 0.8095, 0.8555], ["Ta", 0.1161, 0.3077, 0.9741], ["O", 0.8244, 0.259, 0.5979], ["O", 0.6825, 0.4112, 0.0396], ["O", 0.9757, 0.0521, 0.5392], ["O", 0.7826, 0.5605, 0.2599], ["O", 0.9286, 0.1399, 0.8121], ["Ta", 0.6364, 0.7442, 0.5915], ["Ta", 0.3185, 0.62, 0.8301], ["O", 0.8265, 0.2526, 0.0104], ["O", 0.654, 0.9432, 0.1495], ["Si", 0.7891, 0.7089, 0.9441], ["O", 0.9113, 0.5062, 0.6346], ["Ta", 0.0394, 0.7711, 0.8808], ["Ta", 0.8871, 0.1208, 0.9686], ["O", 0.8699, 0.6468, 0.4394], ["Si", 0.5756, 0.7045, 0.1037], ["Ta", 0.1846, 0.0464, 0.9092], ["Ta", 0.803, 0.9673, 0.2132], ["O", 0.896, 0.4796, 0.0916], ["O", 0.6647, 0.4578, 0.5936], ["O", 0.8264, 0.987, 0.6829], ["O", 0.193, 0.4097, 0.6102], ["Ta", 0.7078, 0.9549, 0.7911], ["O", 0.4941, 0.8109, 0.0757], ["O", 0.9228, 0.7331, 0.9824], ["Ta", 0.9197, 0.1424, 0.6533], ["O", 0.1866, 0.4857, 0.393], ["O", 0.7995, 0.8025, 0.244], ["O", 0.7782, 0.3756, 0.8064], ["O", 0.067, 0.9287, 0.9016], ["Si", 0.8643, 0.4559, 0.2235], ["O", 0.7415, 0.0967, 0.2755], ["O", 0.4286, 0.5047, 0.7924], ["O", 0.5181, 0.4275, 0.1963], ["O", 0.256, 0.6116, 0.6884], ["O", 0.588, 0.7024, 0.2438], ["O", 0.5347, 0.3159, 0.6996], ["O", 0.5626, 0.9502, 0.8946], ["O", 0.1776, 0.7035, 0.8929], ["O", 0.6992, 0.7135, 0.0469], ["O", 0.7407, 0.0607, 0.4917], ["O", 0.412, 0.836, 0.2825], ["O", 0.6145, 0.6515, 0.4394], ["O", 0.5292, 0.1498, 0.5269]]}, "structure_after_r2scan": {"lattice_angstrom": [[11.701, 0.171, 0.216], [0.171, 11.955, 0.212], [0.216, 0.212, 11.953]], "sites_fractional": [["O", 0.4114, 0.0475, 0.1042], ["Ta", 0.3951, 0.4871, 0.0856], ["Ta", 0.4263, 0.1864, 0.0087], ["O", 0.5463, 0.6335, 0.6493], ["Ta", 0.4438, 0.9073, 0.8133], ["O", 0.2531, 0.1661, 0.9984], ["O", 0.3438, 0.6501, 0.4409], ["Ta", 0.4696, 0.7305, 0.3877], ["O", 0.0513, 0.15, 0.9908], ["O", 0.4174, 0.0149, 0.7041], ["Ta", 0.8196, 0.4265, 0.9638], ["O", 0.7773, 0.696, 0.6403], ["O", 0.4981, 0.8207, 0.5022], ["O", 0.7366, 0.8308, 0.4661], ["O", 0.3032, 0.5433, 0.9664], ["Ta", 0.493, 0.9378, 0.1832], ["O", 0.1385, 0.3775, 0.1107], ["O", 0.9783, 0.4214, 0.2888], ["Ta", 0.9444, 0.674, 0.5868], ["O", 0.3381, 0.2271, 0.6532], ["O", 0.5993, 0.861, 0.7032], ["Ta", 0.8585, 0.9476, 0.4882], ["O", 0.3118, 0.9501, 0.9082], ["O", 0.767, 0.0298, 0.912], ["O", 0.4067, 0.7509, 0.8138], ["O", 0.202, 0.3381, 0.8437], ["O", 0.5877, 0.2545, 0.3253], ["O", 0.987, 0.3666, 0.9301], ["O", 0.1852, 0.1167, 0.7831], ["Ta", 0.2375, 0.547, 0.5273], ["O", 0.2939, 0.5085, 0.1999], ["O", 0.0988, 0.6342, 0.5443], ["O", 0.8957, 0.0126, 0.091], ["O", 0.7755, 0.345, 0.2353], ["O", 0.6344, 0.0886, 0.7281], ["O", 0.459, 0.1719, 0.862], ["Ta", 0.198, 0.2798, 0.6966], ["O", 0.9014, 0.9579, 0.3388], ["Ta", 0.8046, 0.4075, 0.6569], ["O", 0.3844, 0.3373, 0.0309], ["O", 0.3989, 0.4701, 0.5556], ["O", 0.0632, 0.2212, 0.6366], ["O", 0.7997, 0.5785, 0.9042], ["Ta", 0.6134, 0.1146, 0.3939], ["Ta", 0.7589, 0.6892, 0.3479], ["O", 0.9885, 0.7299, 0.7422], ["O", 0.5034, 0.6033, 0.0654], ["Ta", 0.5105, 0.4728, 0.6561], ["Ta", 0.4994, 0.1645, 0.6834], ["O", 0.9533, 0.8267, 0.5445], ["Ta", 0.1262, 0.4855, 0.2457], ["O", 0.5239, 0.0159, 0.3228], ["O", 0.5682, 0.2065, 0.0845], ["Ta", 0.6284, 0.3166, 0.1759], ["O", 0.0801, 0.6182, 0.2059], ["O", 0.7647, 0.8068, 0.855], ["Ta", 0.1202, 0.3028, 0.9815], ["O", 0.8323, 0.2602, 0.602], ["O", 0.6804, 0.4097, 0.0385], ["O", 0.9727, 0.0558, 0.5254], ["O", 0.7877, 0.5576, 0.2702], ["O", 0.9332, 0.1377, 0.8073], ["Ta", 0.6355, 0.7503, 0.5919], ["Ta", 0.3189, 0.6228, 0.824], ["O", 0.8185, 0.247, 0.0051], ["O", 0.6518, 0.9431, 0.1511], ["Si", 0.7912, 0.7065, 0.9464], ["O", 0.919, 0.5084, 0.6345], ["Ta", 0.0366, 0.777, 0.8749], ["Ta", 0.885, 0.1182, 0.9618], ["O", 0.88, 0.6502, 0.4417], ["Si", 0.5726, 0.7066, 0.1096], ["Ta", 0.1816, 0.0467, 0.915], ["Ta", 0.8011, 0.9645, 0.2102], ["O", 0.891, 0.4741, 0.0938], ["O", 0.6743, 0.4645, 0.5947], ["O", 0.8328, 0.9877, 0.6818], ["O", 0.1882, 0.413, 0.6136], ["Ta", 0.7114, 0.9532, 0.7912], ["O", 0.4926, 0.8166, 0.0812], ["O", 0.9242, 0.7314, 0.9821], ["Ta", 0.9276, 0.1395, 0.6481], ["O", 0.1848, 0.4864, 0.3961], ["O", 0.8028, 0.8018, 0.2445], ["O", 0.7822, 0.3835, 0.8075], ["O", 0.0652, 0.9323, 0.897], ["Si", 0.8608, 0.4488, 0.2259], ["O", 0.7354, 0.0937, 0.2699], ["O", 0.4353, 0.5052, 0.7932], ["O", 0.5123, 0.4192, 0.1909], ["O", 0.2594, 0.6082, 0.6862], ["O", 0.5859, 0.7028, 0.2473], ["O", 0.5439, 0.3162, 0.6934], ["O", 0.5635, 0.946, 0.8936], ["O", 0.1749, 0.7051, 0.886], ["O", 0.6986, 0.7114, 0.0497], ["O", 0.7345, 0.0582, 0.4866], ["O", 0.4075, 0.84, 0.2882], ["O", 0.6215, 0.6564, 0.4422], ["O", 0.5252, 0.1485, 0.5286]]}, "run_times": ["r²SCAN and HSE06 on the channel's crystal in our DFT code (8 atoms): 40 s on 16 vCPUs (AMD EPYC).", "melt, quench and vibrations of the glass with PET-MAD, 6 runs (100 atoms): 1,555 to 1,980 s each on 4 vCPUs (AMD EPYC).", "r²SCAN relaxation of the glass in our DFT code, 6 runs (100 atoms): 198 to 371 s each on 16 vCPUs (AMD EPYC, Intel Xeon).", "levels of the glass in our DFT code, once with HSE06 and twice with dielectric-dependent PBE0, 6 runs (100 atoms): 230 to 503 s each on 16 vCPUs (AMD EPYC, Intel Xeon).", "melt and quench of the insulator on the channel with PET-MAD, 10 runs (218 atoms): 597 to 1,626 s each on 16 vCPUs (AMD EPYC, Intel Xeon).", "r²SCAN relaxation of the stack in our DFT code, 10 runs (218 atoms): 167 to 745 s each on 16 vCPUs (AMD EPYC, Intel Xeon)."]}